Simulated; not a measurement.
{"formula": "Y6MgTe8", "space_group": "Fm-3m", "property": "optical response and colour of a metal", "method": {"name": "r²SCAN+rVV10", "program": "dft", "known_error": "In our tests on 21 metals, its reflectance near 633 nm missed the measured one by 4 percentage points in the median, but by 19 to 28 in copper, TiN and AuAl₂, and in an earlier test by 38 in VN."}, "notes": ["The spectrum is that of independent particles, without local fields or spin–orbit coupling. The free electrons' damping isn't calculated, but taken as 0.1 eV. The transitions between bands are smeared by 0.1 eV, and their lifetimes, which would smooth peaks and dips, are left out.", "A reflectance is a flat surface's at normal incidence, and the colour is that of its mirror reflection in daylight. They and ε are means over polarisations. The film is free-standing and has that mean ε, and the sunlight is AM1.5G. The sphere is far smaller than the wavelength, and a value for a range is a mean over photon energy. The dip is the lowest clear local minimum from 390 to 750 nm, and its place is only rough.", "The lowest plasmon is taken as the first energy at which ε₁ rises through zero with an ε₂ under 2, or under 5 if that zero is sharp. The strongest peak of energy loss can lie far higher. Over 8 eV ε₁ often grazes zero, so the plasmon can be many eV wide, and another zero could have counted. Its energy hasn't been tested against measurement."], "values": {"unscreened_plasma_energy_of_free_electrons_eV": 3.95, "lowest_plasmon_eV": 15.78, "interband_onset_eV": null, "reflectance_percent": {"450 nm": 27, "550 nm": 13, "633 nm": 9, "650 nm": 10}, "permittivity_at_633_nm": {"ε1": 2.3, "ε2": 1.8}, "dip_in_reflectance": {"wavelength_nm": 620, "reflectance_percent": 9}, "interband_ε2": {"0.5 eV": 2.3, "0.75 eV": 1.3, "1 eV": 3.0, "1.25 eV": 5.0, "1.5 eV": 2.8, "2 eV": 1.4, "3 eV": 5.2, "5 eV": 8.4}, "colour_CIELAB": {"L*": 43, "a*": 2, "b*": -25, "C*": 25}, "sunlight_absorbed_by_an_opaque_piece_percent": 63, "daylight_through_a_10_nm_film_percent": 87, "absorption_of_a_small_sphere_in_water_um2_per_um3": {"400 to 700 nm": 5.5, "700 to 1350 nm": 24}, "mean_interband_ε2_from_800_to_2500_nm": 2.9}, "structure": {"cell": {"a": 12.23}, "sites": [["Y", "24d", 0, 0.25, 0.25], ["Mg", "4a", 0, 0, 0], ["Te", "8c", 0.25, 0.25, 0.25], ["Te", "24e", 0.2465, 0, 0]], "relaxed_in": "r²SCAN+rVV10", "starting_structure": "a calculated one from the Alexandria database"}, "ground_state": {"method": "r²SCAN+rVV10", "program": "dft", "energy_above_hull_meV_per_atom": 35, "magnetic_order": "none"}, "notes_on_the_results": {"notes": ["The mean ε₁ first rises through zero at 1.62 eV, but with an ε₂ of 2.7 that is too damped to count as a plasmon. With such a loss a zero counts only if its width is under a fifth of its energy, and this one's width is 0.54 eV. The lowest zero that is sharp, or has little loss, is the plasmon at 15.78 eV.", "Up to 8 eV, the mean ε₂ of the transitions between bands has local peaks of 5.1 at 1.2 eV and 10 at 6.0 eV. It is already over 1 at 0.3 eV, the lowest energy that is looked at, so no onset is given. But it falls under 1 higher up. Counting only energies below 5 eV, it stays there longest from 2.12 eV, and that stretch ends at 2.70 eV. A clear window, in which it stays under 1 just above the plasmon, is looked for only where the plasmon lies under 5 eV.", "Between 0.5 and 5 eV, a small sphere of it in water absorbs with its most prominent peak at 1.44 eV, where its cross-section for each volume is 36 μm² per μm³ and ε is −2.1 + 3.7i. The sphere's plasmon needs ε₁ near −3.5 and a small ε₂."]}, "run_times": {"this_property": ["r²SCAN+rVV10 single point with independent-particle optics (15 atoms, 5×5×5 k-mesh, 256 bands, k·p interpolation between the k-points): 98 s on 4 vCPUs (Intel Xeon)."]}}